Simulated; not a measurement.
{"formula": "CuC3N3H4Cl", "space_group": "P-1", "property": "effective masses", "method": {"name": "r²SCAN+rVV10 without spin–orbit coupling or phonons, as the bare bands' conductivity masses, averaged over each edge's carriers at 300 K", "program": "The DFT code and BoltzTraP2 26.3.1", "known_error": "We have no test on bands as narrow as its holes', whose masses depend strongly on the functional, and whose real carriers often hop as small polarons, while in our tests the electrons' masses of 12 semiconductors were 8% off HSE06's."}, "notes": ["A carrier's mass is the harmonic mean over directions.", "The distance to the next band is the least at one k-point, among the states within 0.1 eV of the edge.", "A density-of-states mass gives the effective density of states at 300 K, and can lie under the conductivity mass where a band isn't parabolic.", "Values are capped at 50 mₑ. A heavier mass is only rough, and the interpolation's noise can make it far too light.", "Coordinates of k are in the reciprocal axes of the conventional cell.", "The remaining notes are on the crystal's structure and ground state.", "r²SCAN binds monovalent Cu in halides too weakly against divalent Cu and the metal, by 0.3 to 0.5 eV for each Cu atom in our tests against measurement. So it makes the real CuCl, CuBr and CuI unstable, and halides with less Cu too stable.", "r²SCAN+rVV10 puts Cu's and Ag's filled d levels too high, so such a compound's gap is typically 0.6 to 1.1 eV too narrow, and can close."], "structure": {"cell": {"a": 6.503, "b": 6.576, "c": 6.653, "alpha": 81.19, "beta": 66.52, "gamma": 87.49}, "sites": [["Cu", "2i", 0.0062, 0.2683, 0.4738], ["C", "2i", 0.2579, 0.8032, 0.7881], ["C", "2i", 0.3009, 0.1343, 0.7116], ["C", "2i", 0.456, 0.0472, 0.1063], ["N", "2i", 0.1222, 0.8714, 0.6906], ["N", "2i", 0.1487, 0.0843, 0.6436], ["N", "2i", 0.3739, 0.9626, 0.8023], ["H", "2i", 0.28, 0.6453, 0.8477], ["H", "2i", 0.3065, 0.9628, 0.2288], ["H", "2i", 0.3665, 0.2874, 0.6928], ["H", "2i", 0.4163, 0.2088, 0.077], ["Cl", "2i", 0.2804, 0.533, 0.2952]], "relaxed_in": "r²SCAN+rVV10", "starting_structure": "a measured one from the Crystallography Open Database"}, "values": {"electron_mass_mₑ": 2.9, "electron_masses_by_direction_mₑ": {"at 6° from c": 1.6, "at 19° from the normal to the ac plane": 4.2, "at 17° from the normal to the bc plane": 5.8}, "electron_mass_within_layers_mₑ": 2.8, "electron_density_of_states_mass_mₑ": 3.2, "effective_density_of_conduction_states_at_300_K_per_cm3": 1.5e+20, "conduction_bottom_at": "zone-boundary point k = (0.5, 0, 0.5)", "distance_to_the_next_conduction_band_eV": 0.21, "hole_mass_mₑ": 14, "hole_masses_by_direction_mₑ": {"at 16° from [10−1]": 9.4, "at 11° from b": 11, "at 5° from [101]": "over 50"}, "hole_mass_within_layers_mₑ": 19, "hole_density_of_states_mass_mₑ": 11, "effective_density_of_valence_states_at_300_K_per_cm3": 8.6e+20, "valence_top_at": "zone-boundary point k = (0, 0.5, 0)", "distance_to_the_next_valence_band_eV": 0.01}, "ground_state": {"method": "r²SCAN+rVV10", "program": "dft", "energy_above_hull_meV_per_atom": 238, "magnetic_order": "none"}, "notes_on_the_results": {"notes": ["Holes, whose edge lies at the zone-boundary point k = (0, 0.5, 0): 9.39 mₑ at 16° from [10−1], 11.3 at 11° from b and 58 at 5° from [101], with a harmonic mean of 14.1. Within the layers the mass runs from 11.2 mₑ at 5° from b to 56 at 2° from [101], with a harmonic mean of 18.7, or 18.3 with the heavier counted as 50. Their density-of-states mass, with all bands and valleys, is 10.6 mₑ. At the edge's own wavevector, the next band lies 0.22 eV lower. Among the states within 0.1 eV of the edge, that vertical distance falls to about 0.01 eV.", "The remaining notes are on the crystal's structure and ground state.", "Its volume ends 6% smaller than in the measured structure from which it began. The calculation leaves out thermal and zero-point expansion."]}, "run_times": {"this_property": ["r²SCAN+rVV10 single point with band energies, 4 runs (24 atoms, 48 k-points): from 13 s (bands at 122 k-points) to 19 s (bands at 320 k-points) on 16 vCPUs (AMD EPYC), summing to 67 s.", "BoltzTraP2, band interpolation and Boltzmann transport (24 atoms, 8 bands, 386 irreducible k-points): 6 s on 4 vCPUs (Intel Xeon).", "Together these used 18 vCPU-minutes."]}}